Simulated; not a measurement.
{"formula": "ZnSiO3", "space_group": "Ibam", "property": "electronic permittivity and Born charges", "method": {"name": "HSE06 perturbation theory, with the ions held, on the structure from r²SCAN", "program": "dft", "known_error": "In our tests of HSE06 on 19 crystals without moments, the electronic permittivity was typically 2% from the measured one, and at worst 35% too low."}, "notes": ["The indices and the reflectance, at normal incidence, hold well below the gap and above the vibrations, and the polarisability is by Clausius and Mossotti's relation. A single permittivity is a mean over directions, and the single index and the reflectance follow from the mean electronic permittivity. The principal indices are listed lowest first, and the birefringence is their spread.", "Tensors have x along a and y in the plane of a and b, and a Born tensor is that of the atom at its site's listed position, with a row for each direction of the field. An element's sites are numbered in the structure's order.", "The structure's stability wasn't tested in HSE06.", "The remaining notes are on the crystal's structure and ground state.", "The gap in r²SCAN is typically 20 to 30% too narrow, by our tests."], "caution": "The crystal's structure or ground state is in some doubt; see the notes after the results.", "structure": {"cell": {"a": 9.385, "b": 9.625, "c": 5.469}, "sites": [["Zn", "8g", 0, 0.1886, 0.25], ["Si", "8j", 0.2084, 0.4179, 0], ["O", "8f", 0.3347, 0, 0.25], ["O", "8j", 0.12, 0.8963, 0], ["O", "8j", 0.1189, 0.274, 0]], "relaxed_in": "r²SCAN", "starting_structure": "a calculated one from the Alexandria database"}, "values": {"electronic_permittivity": 2.7, "refractive_index": 1.64, "principal_refractive_indices": [1.606, 1.635, 1.685], "birefringence": 0.08, "reflectance_below_the_gap": 0.059, "electronic_polarisability_Å3_per_formula_unit": 5.33, "electronic_permittivity_tensor": [[2.67, 0, 0], [0, 2.58, 0], [0, 0, 2.84]], "born_charges_e": [{"site": "Zn", "mean": 2.07, "tensor": [[2.06, 0, 0.02], [0, 1.78, 0], [0.01, 0, 2.36]]}, {"site": "Si", "mean": 3.37, "tensor": [[3.37, 0.47, 0], [-0.1, 3.25, 0], [0, 0, 3.49]]}, {"site": "O1", "mean": -1.83, "tensor": [[-1.28, 0, 0], [0, -1.69, -0.95], [0, -0.91, -2.53]]}, {"site": "O2", "mean": -1.8, "tensor": [[-2.36, -0.29, 0], [-0.49, -1.39, 0], [0, 0, -1.66]]}, {"site": "O3", "mean": -1.8, "tensor": [[-1.79, -0.81, 0], [-0.72, -1.95, 0], [0, 0, -1.66]]}]}, "measured": ["Measured on ZnSiO3 (amorphous): refractive index 1.65 (at 589 nm)."], "ground_state": {"method": "r²SCAN", "program": "dft", "energy_above_hull_meV_per_atom": 39, "magnetic_order": "none"}, "notes_on_the_results": {"notes": ["The remaining notes are on the crystal's structure and ground state.", "The crystal's relaxation moved far from the starting structure.", "Another structure of this formula, a measured one (COD 2106565) in space group C2/c, lies 11 meV per atom below the crystal."]}, "run_times": {"this_property": ["HSE06 single point (20 atoms, 16 k-points): 9 s on 16 vCPUs (Intel Xeon).", "HSE06 DFPT permittivity and Born charges with their ground state (20 atoms, 16 k-points, further k-points of its own for the field's response): 63 s on 16 vCPUs (Intel Xeon).", "Together these used 19 vCPU-minutes."]}}